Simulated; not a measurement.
{"formula": "NaTlNpF6", "space_group": "P-31c", "property": "effective masses", "method": {"name": "r²SCAN without spin–orbit coupling or phonons, as the bare bands' conductivity masses, averaged over each edge's carriers at 300 K", "program": "The DFT code and BoltzTraP2 26.3.1"}, "notes": ["A carrier's mass is the harmonic mean over directions.", "The distance to the next band is the least at one k-point, among the states within 0.1 eV of the edge.", "The masses are averaged over magnetic domains.", "The moments are held in their order, which a real crystal may have lost at 300 K. Another order, even of nearly the same energy, can halve or double a heavy mass.", "Values are capped at 50 mₑ. A heavier mass is only rough, and the interpolation's noise can make it far too light.", "In reality an actinide's 5f bands are much changed by spin–orbit coupling and by correlation, which are left out, so the figures for any edge that is made of them are only a rough guide.", "The remaining notes are on the crystal's structure and ground state.", "A partly filled 5f shell has several states in r²SCAN, and a calculation can end in one that is up to 0.1 eV per atom above the lowest, with another gap and another ranking of the magnetic orders.", "The ground state's moments on neptunium are the spins alone, without the orbital moments that spin–orbit coupling brings. The real moments on neptunium, and their order, may be quite different, or they may vanish.", "r²SCAN puts the filled 5f levels of neptunium too high and the empty ones too low, so the real gap may be much wider than r²SCAN's, as it was by 1.5 to 2 eV in our tests of three dioxides.", "With spin–orbit coupling a gap in r²SCAN is usually too narrow, so it needn't be nearer the real one than the gap without.", "r²SCAN can choose the wrong magnetic order, or give one to a crystal that really has none."], "caution": "Some of these results are doubtful; see the notes after them.", "values": {"electron_mass_mₑ": "over 50", "electron_masses_by_direction_mₑ": {"in the ab plane": "over 50", "along c": "over 50"}, "electron_density_of_states_mass_mₑ": 34, "effective_density_of_conduction_states_at_300_K_per_cm3": 5e+21, "distance_to_the_next_conduction_band_of_its_spin_eV": 0.0, "hole_mass_mₑ": "over 50", "hole_masses_by_direction_mₑ": {"in the ab plane": "over 50", "along c": "over 50"}, "hole_density_of_states_mass_mₑ": 29, "effective_density_of_valence_states_at_300_K_per_cm3": 3.9e+21, "distance_to_the_next_valence_band_of_its_spin_eV": 0.0}, "structure": {"cell": {"a": 6.058, "c": 11.343}, "sites": [["Na", "2c", "1/3", "2/3", 0.25], ["Tl", "2b", 0, 0, 0], ["Np", "2d", "2/3", "1/3", 0.25], ["F", "12i", 0.017, 0.3803, 0.6471]], "relaxed_in": "r²SCAN", "starting_structure": "a calculated one from the Alexandria database"}, "ground_state": {"method": "r²SCAN", "program": "dft", "energy_above_hull_meV_per_atom": 64, "magnetic_order": "antiferromagnetic"}, "notes_on_the_results": {"notes": ["Electrons: 13000 mₑ in the ab plane and 6800 along c, with a harmonic mean of 10000. Their density-of-states mass, with all bands and valleys, is 34.1 mₑ. Two bands of one spin meet at the edge, to within 5 meV.", "Holes: 540 mₑ in the ab plane and 190 along c, with a harmonic mean of 330. Their density-of-states mass, with all bands and valleys, is 29.1 mₑ. At the edge's own wavevector, the next band of its spin lies 0.04 eV lower. Among the states within 0.1 eV of the edge, that vertical distance falls to zero.", "The gap of these bands, 2.03 eV, is well under HSE06's, 4.16, so their edges may be other states than the real ones, or have other shapes.", "The magnetic cell is twice as large as the crystal's primitive cell. That folds the bands, so the next band can be the same one, brought from another wavevector.", "The interpolation failed our checks on a uniform k-mesh of 84 points, so these masses are from one of 224, with any finer points near the band edges.", "The remaining notes are on the crystal's structure and ground state.", "The ground state's band edges weren't searched for again with spin–orbit coupling, so its gap with that may be too wide."], "on_the_method": {"known_error": "We have no test on magnets or on bands as narrow as its electrons' and holes', whose masses depend strongly on the functional, and whose real carriers often hop as small polarons."}}, "run_times": {"this_property": ["r²SCAN single point with band energies, 8 runs (36 atoms, 54 k-points, spin-polarised): from 12 min (bands at 73 k-points) to 25 min (bands at 320 k-points) on 16 vCPUs (Intel Xeon), summing to 2.6 h.", "BoltzTraP2, band interpolation and Boltzmann transport, 2 runs (36 atoms, 32 bands): 7 s (93 irreducible k-points) and 8 s (30 irreducible k-points) on 4 vCPUs.", "Together these used 42 vCPU-hours."]}}